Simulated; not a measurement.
{"formula": "Ba2CeNbO6", "space_group": "C2/m", "property": "magnetic ordering temperature, exchange couplings and magnons", "method": {"name": "r²SCAN+U (U = 1 eV on Ce) fit to collinear orders' energies, with a classical Monte Carlo", "program": "The DFT code and UppASD 6.0.2", "known_error": "Our tests had too few crystals with such spins to give its error."}, "notes": ["These values belong to the calculated collinear order, which may well not be the real one, and another order would have others.", "The couplings are from the energies of collinear orders, with the relaxed crystal held. 18 runs were made, in cells of up to 40 atoms. The k-meshes have 32 to 75 points.", "The Curie–Weiss temperature is much rougher than an ordering temperature, and can have the wrong sign where couplings compete.", "With the same couplings, quantum spins S would have mean-field and Curie–Weiss temperatures (S + 1)/S times as large as these classical ones.", "With a U the couplings and magnons may still be too strong. Classical spins order too low, which can hide that in the temperature.", "The remaining notes are on the crystal's structure and ground state.", "In our tests on UO₂, CeO₂ and CeF₃, the gap in r²SCAN+U was about 1 to 3 eV too narrow (against the measured gaps in Chen and Kaltsoyannis, J. Phys. Chem. C 126, 11426, 2022; Lukens et al., Chemical Science, 2023; and Itoh et al., Journal of Luminescence, 2009).", "r²SCAN+U can choose the wrong magnetic order, or give one to a crystal that really has none."], "caution": "Some of these results are doubtful; see the notes after them.", "values": {"curie_temperature_K": null}, "structure": {"cell": {"a": 10.5, "b": 6.072, "c": 6.138, "beta": 125.25}, "sites": [["Ba", "4i", 0.2484, 0, 0.7428], ["Ce", "2a", 0, 0, 0], ["Nb", "2d", 0, 0.5, 0.5], ["O", "4i", 0.2718, 0, 0.2048], ["O", "8j", 0.0365, 0.268, 0.3096]], "relaxed_in": "r²SCAN+U (U = 1 eV on Ce)", "starting_structure": "a calculated one from the Materials Project"}, "ground_state": {"method": "r²SCAN+U", "program": "dft", "energy_above_hull_meV_per_atom": 0, "magnetic_order": "ferromagnetic", "kind_of_order_is_decided_in_this_method": false}, "notes_on_the_results": {"notes": ["Because of the f moments of Ce, none of the figures below is given as a value.", "They are fitted to E = −Σ J e·e over pairs of unit vectors, so a positive J favours parallel spins. There are 6 couplings, out to 8.6 Å, which take in those of longer bonds. The fit misses the energies by 0.00 meV per spin, where those energies span 0.06 meV per spin. The spins are Ce 1.0 μB, by the orders' net moments. Spin–orbit coupling is left out, and the functional describes the f moments of Ce badly, so what follows may be far from the truth. One of the orders lies 0.06 meV per spin below the calculated order.", "The chief couplings in meV, each with the first atom's number of such neighbours: Ce–Ce 0.00 (6 at 6.07 Å), 0.00 (4 at 6.10 Å), 0.00 (2 at 6.14 Å), −0.01 (2 at 8.58 Å), −0.01 (4 at 8.63 Å).", "All of one atom's couplings add up to: Ce −0.05 meV.", "Cooled in UppASD, the model ends in another collinear order, 0.06 meV per spin below this order. In that state the Ce–Ce pairs at 8.58 Å that are parallel in this order have a mean cosine of −1.00, and the Ce–Ce pairs at 8.63 Å that are parallel in this order have a mean cosine of −1.00.", "In a classical Monte Carlo (UppASD) the cooled state orders at 0.19 K, against 0.24 K in mean field. That state isn't the collinear order that was calculated. The order's stiffness depends on distant couplings, which stand in for all longer ones, so the Monte Carlo's figure is rough. The Curie–Weiss temperature is −0.18 K.", "The remaining notes are on the crystal's structure and ground state.", "The magnetic order is undecided, since the lowest states are too close to rank with confidence."]}, "run_times": {"this_property": ["r²SCAN+U single point, 18 runs (spin-polarised): from 20 s (20 atoms, 75 k-points) to 77 s (40 atoms, 32 k-points) on 16 vCPUs (AMD EPYC), summing to 11 min.", "UppASD, classical Heisenberg Monte Carlo temperature scan with the model's ground state (1 spin and 9 couplings per cell, supercells of some thousands of spins): 24 s on 16 vCPUs (AMD EPYC).", "Together these used 3.1 vCPU-hours."]}}